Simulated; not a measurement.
{"formula": "CsCa2Cr2H11", "space_group": "I4/mmm", "property": "refractive index and optical absorption", "method": {"name": "r²SCAN by independent particles, moved to HSE06's gap, without excitons, local fields, phonons or spin–orbit coupling", "program": "dft", "known_error": "We have no test on magnets, and in our tests on 54 other crystals with direct gaps over 1.2 eV, it missed the refractive index measured below the gap by 3% on average."}, "notes": ["In a magnet one shift for all transitions is crude, and those within an ion's own shell, which colour many such crystals, are missing.", "HSE06 can open a false gap in a magnetic chalcogenide, pnictide or intermetallic compound of V, Cr, Fe, Co or Ni that is really a metal, or make a real gap far too wide: in one of our tests three times the measured one.", "The onsets share the error of HSE06's gap. In our tests on 44 magnetic insulators of 3d metals, HSE06 missed the measured gap, mostly an edge of absorption, by 0.7 eV on average, and was usually too wide.", "Coordinates of k are in the reciprocal axes of the conventional cell.", "The remaining notes are on the crystal's structure and ground state.", "r²SCAN can choose the wrong magnetic order, or give one to a crystal that really has none."], "caution": "The crystal's structure or ground state is in some doubt; see the notes after the results.", "structure": {"cell": {"a": 5.361, "c": 14.034}, "sites": [["Cs", "2a", 0, 0, 0], ["Ca", "4d", 0, 0.5, 0.25], ["Cr", "4e", 0, 0, 0.3724], ["H", "2b", 0, 0, 0.5], ["H", "4e", 0, 0, 0.2522], ["H", "16m", 0.2231, 0.2231, 0.3551]], "relaxed_in": "r²SCAN", "starting_structure": "a calculated one, made by putting other elements into a structure from the Materials Project or the Crystallography Open Database and relaxing it with the learned potential PET-OMat"}, "values": {"refractive_index_at_long_wavelengths": 1.84, "electronic_permittivity": 3.37, "refractive_index_at_589_nm": 1.88, "refractive_index_at_589_nm_by_polarisation": {"across c": 1.88, "along c": 1.89}, "birefringence_at_long_wavelengths": 0.008, "birefringence_at_589_nm": 0.01, "abbe_number": 27, "onset_of_direct_absorption_at_1_per_μm_eV": 4.8, "onset_above_band_gap_eV": 0.41, "onset_of_direct_absorption_at_10_per_μm_eV": 4.9, "direct_absorption_at_589_nm_per_μm": 0, "efficiency_of_an_ideal_solar_cell_0.5_μm_thick_by_direct_absorption_percent": 0.0}, "ground_state": {"method": "r²SCAN", "program": "dft", "energy_above_hull_meV_per_atom": 0, "magnetic_order": "antiferromagnetic"}, "notes_on_the_results": {"notes": ["Every transition is moved up by 1.60 eV, which makes the least direct gap 4.50 eV, as in HSE06. The band gap in HSE06 is 4.39 eV, and without phonons nothing is absorbed between the two.", "The transition across r²SCAN's least direct gap, at the zone-boundary point k = (0, 0, 1), is weak: its Kane energy 2|p|²/m is 0.12 eV, as a mean over polarisations (0.18 across c and 0.00 along c). That is summed over the 2 transitions within about 0.03 eV of the lowest. The first transition at that point whose mean Kane energy is 1 eV or more lies 1.61 eV higher.", "Direct absorption that is under 1 per μm, but can still matter in a thick piece, begins at the least direct gap of 4.50 eV.", "Some polarisation reaches 1 per μm at 4.55 eV, and at 4.84 eV all of them do, a spread of 0.29 eV. By axis, it is first reached at 4.55 eV across c and 4.84 eV along c. In between, the strongest absorption falls back to 1.1 per μm, at 4.78 eV.", "Up to 11 eV, the mean ε₂, smoothed by 0.1 eV, has peaks of 1.6 at 5.2 eV, 6.5 at 6.3 eV, 4.9 at 7.5 eV and 3.1 at 9.8 eV.", "The remaining notes are on the crystal's structure and ground state.", "Without a U, the gap in r²SCAN of a compound with moments on an open d shell can be several times too narrow."]}, "run_times": {"this_property": ["HSE06 single point with band energies (16 atoms, 32 k-points, bands at 3 k-points, spin-polarised): 50 s on 16 vCPUs (Intel Xeon).", "r²SCAN single point with independent-particle optics (16 atoms, 200 k-points, 100-point k-mesh for the optics, 100 bands, k·p interpolation between the k-points, spin-polarised): 45 s on 4 vCPUs (AMD EPYC).", "r²SCAN single point with independent-particle optics (16 atoms, 200 k-points, 1 k-point for the optics, 45 empty bands, spin-polarised): 33 s on 4 vCPUs (AMD EPYC).", "Together these used 19 vCPU-minutes."]}}